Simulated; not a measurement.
{"formula": "RhIrPt", "space_group": "I4mm", "property": "relaxed structure and formation energy", "method": {"name": "r²SCAN", "program": "dft", "known_error": "On alloys and other crystals with few anions or none in our tests, it missed measured formation enthalpies by 0.05 eV per atom and volumes by 1.5% on average. Its competing phases and elements may have used any of our builds. Put on one zero, their energies agreed within 0.13 meV per atom in nine of ten, but about one magnetic run in fifty ended in another state."}, "notes": ["A learned potential took the relaxation's first steps, and DFT finished it. No distortion of lower symmetry was looked for, except any that an order of spins or orbitals brings, so the crystal may be unstable against one.", "The values with spin–orbit coupling rest on a further run, with no atom moved. All the others leave it out.", "The hull is built from a list of measured and predicted phases of these elements, in the same method. Most of those were relaxed by a learned potential and then loosely by DFT, which in a few left the potential's cell as it was.", "In our tests the cohesive energies of 22 transition metals missed by 0.4 eV per atom on average, and a compound carries its elements' errors in proportion.", "The states at the Fermi level are averaged over about 0.1 eV.", "The formation energy is relative to fcc Rh, fcc Ir and fcc Pt.", "Our list of phases has no other structure of this formula, so none was compared."], "values": {"formation_energy_eV_per_atom": 0.009, "energy_above_hull_meV_per_atom": 43, "cohesive_energy_eV_per_atom": 6.07, "band_gap_eV": 0.0, "states_at_fermi_level_per_eV_per_atom": 1.33, "unenhanced_sommerfeld_coefficient_mJ_per_K2_per_mol_of_atoms": 3.14, "density_g_per_cm3": 18.82, "volume_Å3_per_atom": 14.41, "magnetic_order": "none", "formation_energy_with_spin_orbit_eV_per_atom": 0.003, "band_gap_with_spin_orbit_eV": 0.0, "states_at_fermi_level_with_spin_orbit_per_eV_per_atom": 1.32, "dimensions_of_bonding": 3, "is_polar": true, "nearest_neighbours_Å": {"Rh–Ir": 2.65, "Pt–Pt": 2.73}, "neighbours": {"Rh": "4 Ir at 2.65 Å, 4 Rh at 2.73 Å and 4 Pt at 2.79 Å [cuboctahedron]", "Ir": "4 Rh at 2.65 Å, 4 Ir at 2.73 Å and 4 Pt at 2.77 Å [cuboctahedron]", "Pt": "4 Pt at 2.73 Å, 4 Ir at 2.77 Å and 4 Rh at 2.79 Å [cuboctahedron]"}, "lowest_mixture_of_other_formulas": [{"formula": "Rh2IrPt", "space_group": "P4/mmm", "share_of_atoms": 0.513, "formation_energy_eV_per_atom": -0.05, "structure_is_from": "our own calculations"}, {"formula": "RhPt4", "space_group": "I4/m", "share_of_atoms": 0.256, "formation_energy_eV_per_atom": -0.02, "structure_is_from": "Alexandria"}, {"formula": "RhIr8", "space_group": "I4/mmm", "share_of_atoms": 0.231, "formation_energy_eV_per_atom": -0.012, "structure_is_from": "Alexandria"}], "energy_above_that_mixture_meV_per_atom": 43}, "structure": {"cell": {"a": 2.726, "c": 11.642}, "sites": [["Rh", "2a", 0, 0, 0], ["Ir", "2a", 0, 0, 0.3439], ["Pt", "2a", 0, 0, 0.6731]], "relaxed_in": "r²SCAN", "before_relaxation": {"source": "a calculated one from the Alexandria database", "space_group": "I4mm", "cell": {"a": 2.749, "c": 11.74}, "sites": [["Rh", "2a", 0, 0, 0], ["Ir", "2a", 0, 0, 0.3426], ["Pt", "2a", 0, 0, 0.6727]]}}, "notes_on_the_results": {"notes": ["No lower state came from starting with parallel or opposed spins."]}, "run_times": {"relaxation_and_ground_state": ["The learned potential PET-MAD, first guess at the structure, which DFT may not use (3 atoms): 12 s on 4 vCPUs (Intel Xeon).", "r²SCAN single point, 13 runs: from 6 s (3 atoms, 800 k-points, light settings) to 25 s (6 atoms, 400 k-points, spin-polarised, light settings) on 4 vCPUs (Intel Xeon), summing to 2.8 min.", "r²SCAN relaxation (3 atoms, 1,125 k-points, 5 steps): 11 s on 4 vCPUs (Intel Xeon).", "r²SCAN relaxation (3 atoms, 4,608 k-points, 5 steps): 10 s on 16 vCPUs (Intel Xeon).", "r²SCAN single point with band energies (3 atoms, 1,125 k-points, bands at 387 k-points): 13 s on 4 vCPUs (Intel Xeon).", "r²SCAN single point with density of states (3 atoms, 3,087 k-points): 21 s on 4 vCPUs (Intel Xeon).", "r²SCAN+SOC single point with density of states (3 atoms, 3,087 k-points): 12 s on 16 vCPUs (Intel Xeon).", "Together these used 21 vCPU-minutes."]}}